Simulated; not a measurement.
{"formula": "V4InSnC2", "space_group": "P-6m2", "property": "orbital make-up of the electronic states", "method": {"name": "r²SCAN, with Löwdin's projections of the states", "program": "our DFT code", "known_error": "In our tests on 61 crystals, our DFT code and VASP agreed within 0.05 eV on a centre and 1 point on a share nine times in ten, but another choice of orbitals often changes a share by 10 to 60% of itself, and typically moves a centre by 0.1 eV, or by 0.3 for an early metal's d and 0.7 for a metal's p."}, "notes": ["Our DFT code projects the states on free atoms' orbitals, made orthogonal by Löwdin's method, and our own script averages over energy, so counts and shares are approximate.", "A shell's centre is the mean energy of the middle 80% of its filled states, over all its element's atoms, and its marks are the means around their 10% and 90% points. Its count includes its share of the bonds, so a formally empty shell has one too.", "Energies are from the Fermi level, and states are counted down to −17 eV. A shell may have gaps between its marks, so its centre is a mean and needn't be a level. Weight in a distant band can pull a mark far out, and the centre too.", "Densities of states are of both spins, and are converged to about 5%, except beside narrow peaks and in dips. Those at the Fermi level are averaged over about 0.1 eV, so beside a steep edge they take in its tail.", "The rest of the states lies in shells that aren't named, such as most elements' outer s, or in no orbital, as between the atoms. Most metals' empty p shells aren't projected on, so their neighbours' counts and shares take in part of that weight.", "These states are calculated without spin–orbit coupling, which would split In 5p and Sn 5p.", "The remaining notes are on the crystal's structure and ground state.", "r²SCAN puts grey tin, the reference for Sn, about 0.1 eV per atom too far below white tin, the metal (against the real difference in Mehl et al., arXiv:2010.07168). So a metal's formation energy can be about 0.1 eV too high for each Sn atom, as our fit to measured intermetallics also finds, with a wide scatter. That changes its energy above the hull only where elemental Sn is a competing phase."], "caution": "The crystal's structure or ground state is in some doubt; see the notes after the results.", "structure": {"cell": {"a": 3.047, "c": 13.273}, "sites": [["V", "2g", 0, 0, 0.3307], ["V", "2h", "1/3", "2/3", 0.1748], ["In", "1a", 0, 0, 0], ["Sn", "1d", "1/3", "2/3", 0.5], ["C", "2i", "2/3", "1/3", 0.2517]], "relaxed_in": "r²SCAN", "starting_structure": "a calculated one from the Open Quantum Materials Database"}, "values": {"filled_shells": {"V 3d": {"electrons_per_atom": 3.9, "centre_eV": -2.53, "lower_mark_eV": -6.3, "upper_mark_eV": -0.4}, "In 5s": {"electrons_per_atom": 1.1, "centre_eV": -6.09, "lower_mark_eV": -9.4, "upper_mark_eV": -2.5}, "In 5p": {"electrons_per_atom": 2.3, "centre_eV": -3.59, "lower_mark_eV": null, "upper_mark_eV": -1.4}, "Sn 5s": {"electrons_per_atom": 1.4, "centre_eV": -8.13, "lower_mark_eV": -11.5, "upper_mark_eV": -3.5}, "Sn 5p": {"electrons_per_atom": 2.8, "centre_eV": null, "lower_mark_eV": null, "upper_mark_eV": -1.7}, "C 2p": {"electrons_per_atom": 3.3, "centre_eV": -4.56, "lower_mark_eV": -6.0, "upper_mark_eV": -3.5}}, "states_at_the_fermi_level_per_eV_per_atom": 0.67, "mean_states_per_eV_per_atom_in_ranges_from_the_fermi_level": {"−1.5 to 0 eV": 0.48, "−0.3 to 0 eV": 0.65, "0 to 0.3 eV": 0.74, "0 to 1.5 eV": 0.95}, "shares_at_the_fermi_level_percent": {"V 3d": 85, "Sn 5p": 4, "In 5p": 3, "C 2p": 3, "Sn 5s": 1, "In 5s": 1, "the rest": 3}, "states_at_the_fermi_level_per_eV_per_atom_of_its_element": {"V 3d": 1.13, "In 5s": 0.033, "In 5p": 0.17, "Sn 5s": 0.069, "Sn 5p": 0.2, "C 2p": 0.08}}, "ground_state": {"method": "r²SCAN", "program": "our DFT code", "energy_above_hull_meV_per_atom": 31, "magnetic_order": "antiferromagnetic", "kind_of_order_is_decided_in_this_method": false}, "notes_on_the_results": {"notes": ["Part of Sn 5p lies far down, among the s bands, which pull its lower mark down to −9.3 eV, and can pull its centre too, which comes out at −4.23 eV, so neither is given as a value.", "Part of In 5p lies far down, among the s bands, which pull its lower mark down to −8.1 eV, so that isn't given as a value.", "Within 1.5 eV of the Fermi level the density of states, per eV and atom and averaged over about 0.1 eV, is highest (1.23) at +1.35 eV. Within 1.5 eV of the Fermi level it is lowest (0.29) at −1.15 eV.", "The remaining notes are on the crystal's structure and ground state.", "The magnetic order is undecided, since the lowest states are too close to rank with confidence. DFT often gives a metal weak moments that the real one lacks, so this one's may not be real."]}, "run_times": {"this_property": ["Our DFT code, r²SCAN single point with density of states (16 atoms, 12×12×12 k-mesh, 22×22×22 k-mesh for the density of states, spin-polarised): 7.2 min on 16 vCPUs (AMD EPYC)."]}}